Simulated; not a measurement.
{"formula": "Nb2Mo3", "space_group": "P4/mmm", "property": "Bader charges", "method": {"name": "r²SCAN, with Bader's analysis of the density", "program": "our DFT code", "known_error": "In our tests on over 100 crystals, our DFT code's and VASP's mean charges of an element differed by 0.01 e in the median, and by about 0.3 e at most, in perchlorates, where our DFT code's match a calculation with all the electrons."}, "notes": ["Sites are numbered by element in the order of the structure's list, and are given only where an element's atoms differ by 0.05 e or more.", "A Bader charge is not an oxidation state: in a salt it's usually smaller, and in an alloy it also counts how the atoms share the space.", "Our own script averages the atoms' charges, and gives any maximum of the density on a bond between two like atoms of a non-metal or metalloid to those atoms.", "Electrons between the atoms, as in an electride, count as an atom's unless the density has a maximum there."], "structure": {"cell": {"a": 3.205, "c": 16.041}, "sites": [["Nb", "2g", 0, 0, 0.1985], ["Nb", "2g", 0, 0, 0.3993], ["Mo", "1a", 0, 0, 0], ["Mo", "1d", 0.5, 0.5, 0.5], ["Mo", "2h", 0.5, 0.5, 0.0964], ["Mo", "2h", 0.5, 0.5, 0.2981]], "relaxed_in": "r²SCAN", "starting_structure": "a calculated one from the Alexandria database"}, "values": {"mean_charges_e": {"Nb": 0.59, "Mo": -0.39}, "charges_of_unlike_sites_e": {"Mo1": -0.03, "Mo2": -0.59, "Mo3": -0.29, "Mo4": -0.58}, "mean_basin_volumes_Å3": {"Nb": 14.9, "Mo": 17.5}}, "ground_state": {"method": "r²SCAN", "program": "our DFT code", "energy_above_hull_meV_per_atom": 14, "magnetic_order": "none"}, "notes_on_the_results": {"notes": ["The remaining notes are on the crystal's structure and ground state.", "The crystal lies 14 meV per atom above another structure of this formula, one built by analogy with a form of Ta₂Mo₃, in space group I4/mmm."]}, "run_times": {"this_property": ["Our DFT code, r²SCAN single point with Bader charges (10 atoms, 512 k-points): 20 s on 4 vCPUs (AMD EPYC)."]}}